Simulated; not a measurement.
{"formula": "Cu2ZrSeS2", "space_group": "C2/m", "property": "elastic stiffness", "method": {"name": "r²SCAN, from the stresses under strains of about 1% with the atoms relaxed, at 0 K", "program": "dft", "known_error": "In our tests of r²SCAN on semiconductors and insulators without moments, the bulk modulus was typically 6% from the measured one (167 crystals), and the shear modulus 4%, mostly too high (57)."}, "notes": ["The constants are the independent ones, in Voigt's notation, with x along a and y in the plane of a and b.", "The first three moduli are a polycrystal's, as Hill's means of Reuss's and Voigt's bounds, and they give the sound speeds and the Debye temperature. The hydrostatic bulk modulus is a single crystal's, in the limit of zero pressure. The minimum conductivity is Cahill's estimate of what vibrations alone would carry in the same solid fully disordered, at high temperature, and isn't the crystal's.", "An elastically stable crystal can still have unstable vibrations.", "The remaining notes are on the crystal's structure and ground state.", "r²SCAN puts Cu's and Ag's filled d levels too high, so such a compound's gap is typically 0.6 to 1.1 eV too narrow, and can close."], "structure": {"cell": {"a": 18.874, "b": 3.809, "c": 6.8, "beta": 98.13}, "sites": [["Cu", "4i", 0.0443, 0, 0.1711], ["Cu", "4i", 0.2931, 0, 0.5617], ["Zr", "4i", 0.3563, 0, 0.9635], ["Se", "4i", 0.2463, 0, 0.2177], ["S", "4i", 0.0801, 0, 0.8468], ["S", "4i", 0.4136, 0, 0.6633]], "relaxed_in": "r²SCAN", "starting_structure": "a calculated one from the Open Quantum Materials Database"}, "values": {"bulk_modulus_GPa": 51.5, "shear_modulus_GPa": 22.0, "young_modulus_GPa": 57.7, "poisson_ratio": 0.31, "elastically_stable": true, "elastic_constants_GPa": {"C11": 110, "C12": 40.1, "C13": 38.6, "C22": 122, "C23": 36.1, "C33": 61.5, "C44": 15.4, "C55": 23.2, "C66": 20.4, "C15": 20.0, "C25": 10.3, "C35": 11.8, "C46": 2.3}, "density_g_per_cm3": 4.96, "hydrostatic_bulk_modulus_GPa": 44.8, "bulk_modulus_bounds_GPa": [44.8, 58.1], "shear_modulus_bounds_GPa": [20.2, 23.7], "universal_anisotropy_index": 1.2, "bulk_over_shear_modulus": 2.34, "young_moduli_along_x_y_z_GPa": [75.7, 97.2, 42.5], "linear_compressibilities_along_x_y_z_per_TPa": [5.54, 3.58, 13.2], "longitudinal_sound_speed_km_per_s": 4.03, "transverse_sound_speed_km_per_s": 2.1, "mean_sound_speed_km_per_s": 2.35, "debye_temperature_K": 257, "minimum_lattice_thermal_conductivity_W_per_m_K": 0.62}, "ground_state": {"method": "r²SCAN", "program": "dft", "energy_above_hull_meV_per_atom": 2, "magnetic_order": "none"}, "run_times": {"this_property": ["r²SCAN relaxation in a fixed cell for the elastic constants, 9 runs (12 atoms, 225 k-points): from 20 s (3 steps) to 69 s (5 steps) on 16 vCPUs (AMD EPYC), summing to 5.9 min.", "r²SCAN single point for the elastic constants (12 atoms, 225 k-points): 9 s on 16 vCPUs (AMD EPYC).", "Together these used 97 vCPU-minutes."]}}